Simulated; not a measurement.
{"formula": "CsHgRhCl6", "space_group": "P312", "property": "effective masses", "method": {"name": "r²SCAN+rVV10 without spin–orbit coupling or phonons, as the bare bands' conductivity masses, averaged over each edge's carriers at 300 K", "program": "The DFT code and BoltzTraP2 26.3.1"}, "notes": ["A carrier's mass is the harmonic mean over directions.", "The distance to the next band is the least at one k-point, among the states within 0.1 eV of the edge.", "Spin–orbit coupling on its heavy atoms can change the masses markedly.", "Coordinates of k are in the reciprocal axes of the conventional cell.", "The remaining notes are on the crystal's structure and ground state.", "In our tests on compounds of Rh, Ir, Pd, Pt or Au with oxygen or a halogen, the gap in r²SCAN+rVV10 was typically 30 to 50% narrower than HSE06's, which may itself be too wide."], "caution": "Some of these results are doubtful; see the notes after them.", "structure": {"cell": {"a": 6.564, "c": 7.612}, "sites": [["Cs", "1a", 0, 0, 0], ["Hg", "1d", "1/3", "2/3", 0.5], ["Rh", "1f", "2/3", "1/3", 0.5], ["Cl", "6l", 0.3813, 0.0392, 0.6795]], "relaxed_in": "r²SCAN+rVV10", "starting_structure": "a calculated one from the Alexandria database"}, "values": {"electron_mass_mₑ": 7.7, "electron_masses_by_direction_mₑ": {"in the ab plane": 7.3, "along c": 8.8}, "electron_density_of_states_mass_mₑ": 11, "effective_density_of_conduction_states_at_300_K_per_cm3": 8.7e+20, "conduction_bottom_at": "near k = (0.67, −0.33, 0.08)", "distance_to_the_next_conduction_band_eV": 0.01, "hole_mass_mₑ": 9.0, "hole_masses_by_direction_mₑ": {"in the ab plane": 6.7, "along c": 29}, "hole_density_of_states_mass_mₑ": 18, "effective_density_of_valence_states_at_300_K_per_cm3": 1.8e+21, "valence_top_at": "M", "distance_to_the_next_valence_band_eV": 0.0}, "ground_state": {"method": "r²SCAN+rVV10", "program": "dft", "energy_above_hull_meV_per_atom": 52, "magnetic_order": "none"}, "notes_on_the_results": {"notes": ["HSE06 puts the valence top at L, so the holes' masses may differ from these."], "on_the_method": {"known_error": "We have no test on bands as narrow as its electrons' and holes', whose masses depend strongly on the functional, and whose real carriers often hop as small polarons."}}, "run_times": {"this_property": ["r²SCAN+rVV10 single point with band energies, 2 runs (9 atoms, 48 k-points): 9 s (bands at 33 k-points) and 9 s (bands at 1 k-point) on 4 vCPUs.", "r²SCAN+rVV10 single point with band energies, 4 runs (9 atoms, 48 k-points): from 7 s (bands at 182 k-points) to 22 s (bands at 320 k-points) on 16 vCPUs, summing to 60 s.", "BoltzTraP2, band interpolation and Boltzmann transport (9 atoms, 5 bands, 345 irreducible k-points): 5 s on 4 vCPUs (AMD EPYC).", "Together these used 18 vCPU-minutes."]}}